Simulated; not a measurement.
{"series": "The ions of MoOₙBr2, in the gas", "what_changes": "the number of O ligands, n", "about": "These values are gathered from the members' own records, and the series may have further members that aren't given here. A pair of members is compared in the methods that have both. The methods disagree on it if two put it in opposite orders, each by more than any stated margin, and it's otherwise too close to tell if one is within that margin. Signs are counted likewise. A percentage is null where the mean size is within the margin. Agreement between methods doesn't show that they're right.", "quantities": [{"quantity": "the vertical ionisation energy, in eV", "methods_and_checks": ["Single points in PySCF, in a triple-zeta basis with diffuse functions (quadruple zeta for CCSD(T)), on ωB97X-D3(BJ) structures, with a shared spin–orbit shift and, unless the value is vertical, zero-point energy. A member may never have been made. The check that follows covers only the members that are marked as within it. On 24 measured vertical ionisation energies of transition metals' compounds (d⁰ and d¹⁰ halides and oxides, metallocenes and two carbonyls), ωB97M-V is off by a mean of 0.22 eV (2.3%), which passes the limit of 5% that was set beforehand, as do its trends."], "members": [{"member": "MoBr2", "ωB97M-V": 8.71, "PBE0-D3(BJ)": 8.57, "r²SCAN-D4": 8.4, "B2GP-PLYP-D3(BJ)": 8.45, "CCSD(T)": 8.53}, {"member": "MoOBr2", "ωB97M-V": 9.41, "PBE0-D3(BJ)": 9.2, "r²SCAN-D4": 8.91, "B2GP-PLYP-D3(BJ)": 8.94, "CCSD(T)": 9.08}, {"member": "MoO2Br2", "ωB97M-V": 11.24, "PBE0-D3(BJ)": 11.01, "r²SCAN-D4": 10.9, "B2GP-PLYP-D3(BJ)": 11.09, "CCSD(T)": 11.17}], "agreement": {"margin": 0.05, "all methods": {"on_each_member's_sign": {"agree": 3, "disagree": 0}, "on_each_pair's_order": {"agree": 3, "disagree": 0}}, "PBE0-D3(BJ) against ωB97M-V": {"on_each_member's_sign": {"agree": 3, "disagree": 0}, "on_each_pair's_order": {"agree": 3, "disagree": 0}, "mean_difference": -0.193, "mean_absolute_difference_as_percent_of_the_mean_size": 2.0, "mean_absolute_difference_in_changes_between_members_as_percent_of_their_mean_size": 3.6}, "r²SCAN-D4 against ωB97M-V": {"on_each_member's_sign": {"agree": 3, "disagree": 0}, "on_each_pair's_order": {"agree": 3, "disagree": 0}, "mean_difference": -0.383, "mean_absolute_difference_as_percent_of_the_mean_size": 3.9, "mean_absolute_difference_in_changes_between_members_as_percent_of_their_mean_size": 7.5}, "B2GP-PLYP-D3(BJ) against ωB97M-V": {"on_each_member's_sign": {"agree": 3, "disagree": 0}, "on_each_pair's_order": {"agree": 3, "disagree": 0}, "mean_difference": -0.293, "mean_absolute_difference_as_percent_of_the_mean_size": 3.0, "mean_absolute_difference_in_changes_between_members_as_percent_of_their_mean_size": 12.6}, "CCSD(T) against ωB97M-V": {"on_each_member's_sign": {"agree": 3, "disagree": 0}, "on_each_pair's_order": {"agree": 3, "disagree": 0}, "mean_difference": -0.193, "mean_absolute_difference_as_percent_of_the_mean_size": 2.0, "mean_absolute_difference_in_changes_between_members_as_percent_of_their_mean_size": 10.3}}}, {"quantity": "the adiabatic ionisation energy, in eV", "methods_and_checks": ["Single points in PySCF, in a triple-zeta basis with diffuse functions (quadruple zeta for CCSD(T)), on ωB97X-D3(BJ) structures, with a shared spin–orbit shift and, unless the value is vertical, zero-point energy. A member may never have been made. Each ion has the lowest form that any start reached. Other isomers weren't searched for, and may lie lower. The check that follows covers only the members that are marked as within it. On 23 measured adiabatic ionisation energies of transition metals' compounds (small oxides, carbonyls, Cp compounds and three monofluorides), ωB97M-V is off by a mean of 0.22 eV (2.9%), which passes the limit of 5% that was set beforehand, as do its trends."], "members": [{"member": "MoBr2", "ωB97M-V": 8.54, "PBE0-D3(BJ)": 8.42, "r²SCAN-D4": 8.3, "B2GP-PLYP-D3(BJ)": 8.31, "CCSD(T)": 8.42}, {"member": "MoOBr2", "ωB97M-V": 9.14, "PBE0-D3(BJ)": 8.96, "r²SCAN-D4": 8.72, "B2GP-PLYP-D3(BJ)": 8.72, "CCSD(T)": 8.95}, {"member": "MoO2Br2", "ωB97M-V": 10.97, "PBE0-D3(BJ)": 10.89, "r²SCAN-D4": 10.9, "B2GP-PLYP-D3(BJ)": 10.94, "CCSD(T)": 11.03}], "agreement": {"margin": 0.05, "all methods": {"on_each_member's_sign": {"agree": 3, "disagree": 0}, "on_each_pair's_order": {"agree": 3, "disagree": 0}}, "PBE0-D3(BJ) against ωB97M-V": {"on_each_member's_sign": {"agree": 3, "disagree": 0}, "on_each_pair's_order": {"agree": 3, "disagree": 0}, "mean_difference": -0.127, "mean_absolute_difference_as_percent_of_the_mean_size": 1.3, "mean_absolute_difference_in_changes_between_members_as_percent_of_their_mean_size": 4.1}, "r²SCAN-D4 against ωB97M-V": {"on_each_member's_sign": {"agree": 3, "disagree": 0}, "on_each_pair's_order": {"agree": 3, "disagree": 0}, "mean_difference": -0.243, "mean_absolute_difference_as_percent_of_the_mean_size": 2.5, "mean_absolute_difference_in_changes_between_members_as_percent_of_their_mean_size": 14.4}, "B2GP-PLYP-D3(BJ) against ωB97M-V": {"on_each_member's_sign": {"agree": 3, "disagree": 0}, "on_each_pair's_order": {"agree": 3, "disagree": 0}, "mean_difference": -0.227, "mean_absolute_difference_as_percent_of_the_mean_size": 2.4, "mean_absolute_difference_in_changes_between_members_as_percent_of_their_mean_size": 16.0}, "CCSD(T) against ωB97M-V": {"on_each_member's_sign": {"agree": 3, "disagree": 0}, "on_each_pair's_order": {"agree": 3, "disagree": 0}, "mean_difference": -0.0833, "mean_absolute_difference_as_percent_of_the_mean_size": 1.3, "mean_absolute_difference_in_changes_between_members_as_percent_of_their_mean_size": 10.3}}}, {"quantity": "the adiabatic electron affinity, in eV", "methods_and_checks": ["Single points in PySCF, in a triple-zeta basis with diffuse functions (quadruple zeta for CCSD(T)), on ωB97X-D3(BJ) structures, with a shared spin–orbit shift and, unless the value is vertical, zero-point energy. A member may never have been made. Each ion has the lowest form that any start reached. Other isomers weren't searched for, and may lie lower. The check that follows covers only the members that are marked as within it. On 36 measured adiabatic electron affinities of transition metals' compounds (mostly oxides and carbonyls, with only two halides), ωB97M-V is off by a mean of 0.20 eV (9.8%), which passes the limit of 12% that was set beforehand, as do its trends."], "members": [{"member": "MoBr2", "ωB97M-V": 2.59, "PBE0-D3(BJ)": 2.59, "r²SCAN-D4": 2.54, "B2GP-PLYP-D3(BJ)": 2.56, "CCSD(T)": 2.68}, {"member": "MoOBr2", "ωB97M-V": 2.31, "PBE0-D3(BJ)": 2.05, "r²SCAN-D4": 1.97, "B2GP-PLYP-D3(BJ)": 2.14, "CCSD(T)": 2.24}, {"member": "MoO2Br2", "ωB97M-V": 2.9, "PBE0-D3(BJ)": 2.69, "r²SCAN-D4": 2.5, "B2GP-PLYP-D3(BJ)": 2.45, "CCSD(T)": 2.68}], "agreement": {"margin": 0.05, "all methods": {"on_each_member's_sign": {"agree": 3, "disagree": 0}, "on_each_pair's_order": {"agree": 2, "disagree": 1}}, "PBE0-D3(BJ) against ωB97M-V": {"on_each_member's_sign": {"agree": 3, "disagree": 0}, "on_each_pair's_order": {"agree": 3, "disagree": 0}, "mean_difference": -0.157, "mean_absolute_difference_as_percent_of_the_mean_size": 6.0, "mean_absolute_difference_in_changes_between_members_as_percent_of_their_mean_size": 44.1}, "r²SCAN-D4 against ωB97M-V": {"on_each_member's_sign": {"agree": 3, "disagree": 0}, "on_each_pair's_order": {"agree": 2, "disagree": 0, "too_close_to_tell": 1}, "mean_difference": -0.263, "mean_absolute_difference_as_percent_of_the_mean_size": 10.1, "mean_absolute_difference_in_changes_between_members_as_percent_of_their_mean_size": 59.3}, "B2GP-PLYP-D3(BJ) against ωB97M-V": {"on_each_member's_sign": {"agree": 3, "disagree": 0}, "on_each_pair's_order": {"agree": 2, "disagree": 1}, "mean_difference": -0.217, "mean_absolute_difference_as_percent_of_the_mean_size": 8.3, "mean_absolute_difference_in_changes_between_members_as_percent_of_their_mean_size": 71.2}, "CCSD(T) against ωB97M-V": {"on_each_member's_sign": {"agree": 3, "disagree": 0}, "on_each_pair's_order": {"agree": 2, "disagree": 0, "too_close_to_tell": 1}, "mean_difference": -0.0667, "mean_absolute_difference_as_percent_of_the_mean_size": 4.9, "mean_absolute_difference_in_changes_between_members_as_percent_of_their_mean_size": 52.5}}}, {"quantity": "the peak of the total cross section for ionisation by electrons, in Å²", "methods_and_checks": ["The binary-encounter-Bethe (BEB) model, on PySCF's Hartree–Fock orbitals with its threshold moved to DFT's ionisation energy, or on G₀W₀'s levels from ωB97X-D3(BJ). Both have core potentials beyond Ne. On 1 measured peak cross section of a transition metal's compound, BEB on Hartree–Fock's levels is off by 0.30 Å² (2.0%), but that is too few to judge."], "members": [{"member": "MoBr2", "BEB on Hartree–Fock's levels": 12.8, "BEB on G₀W₀'s levels": 14.6}, {"member": "MoOBr2", "BEB on Hartree–Fock's levels": 12.6, "BEB on G₀W₀'s levels": 14.5}, {"member": "MoO2Br2", "BEB on Hartree–Fock's levels": 12.8, "BEB on G₀W₀'s levels": 14.9}], "agreement": {"BEB on G₀W₀'s levels against BEB on Hartree–Fock's levels": {"on_each_member's_sign": {"agree": 3, "disagree": 0}, "on_each_pair's_order": {"agree": 2, "disagree": 0, "too_close_to_tell": 1}, "mean_difference": 1.93, "mean_absolute_difference_as_percent_of_the_mean_size": 15.2, "mean_absolute_difference_in_changes_between_members_as_percent_of_their_mean_size": 150.0}}}, {"quantity": "the mean static electronic polarisability, in Å³", "methods_and_checks": ["ωB97M-V without its VV10 term, in PySCF, with all electrons in x2c-TZVPPall and diffuse functions. The polarisability is the electronic part alone, from the dipole in small static fields. The check that follows covers only the members that are marked as within it. On 16 measured polarisabilities (of hydrides, halides, three metallocenes and OsO4), ωB97M-V is off by a mean of 0.31 Å³ (3.6%), which passes the limit of 6% that was set beforehand, as do its trends."], "members": [{"member": "MoBr2", "ωB97M-V": 13.2}, {"member": "MoOBr2", "ωB97M-V": 12.8}, {"member": "MoO2Br2", "ωB97M-V": 12.9}]}]}